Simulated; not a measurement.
{"formula": "Cs3InBr6", "space_group": "P4_2/m", "property": "spin–orbit splittings at the band edges", "method": {"name": "r²SCAN with spin–orbit coupling", "program": "dft", "known_error": "In our tests on 11 semiconductors with no atom heavier than tellurium, r²SCAN's split-off energies were typically 5% under the measured ones (in Carrier and Wei, arXiv:cond-mat/0403409), while its gaps are usually too narrow, and its spin splittings have had only one test against measurement (Sakano et al., arXiv:1205.3005)."}, "notes": ["The bands, and so the gap, were made self-consistent with spin–orbit coupling, with no atom moved.", "The crystal has an inversion, which with time reversal keeps every level twofold, so no band's spins are split.", "The remaining notes are on the crystal's structure and ground state.", "The gap of a halide in r²SCAN+rVV10 is typically 25 to 35% too narrow, by our tests."], "caution": "The crystal's structure or ground state is in some doubt; see the notes after the results.", "structure": {"cell": {"a": 9.625, "c": 7.876}, "sites": [["Cs", "2a", 0, 0, 0], ["Cs", "4j", 0.4085, 0.2375, 0], ["In", "2c", 0, 0.5, 0], ["Br", "4j", 0.2649, 0.5832, 0], ["Br", "8k", 0.0654, 0.3113, 0.2424]], "relaxed_in": "r²SCAN+rVV10", "starting_structure": "a guess, made by putting other elements into another crystal's structure, and relaxing or resizing it with learned potentials"}, "values": {"r²SCAN_gap_without_the_coupling_eV": 3.18, "r²SCAN_gap_with_the_coupling_eV": 3.14, "valence_top_at": "R", "conduction_bottom_at": "Γ", "valence_spin_splitting_meV": 0, "valence_spin_splitting_coefficient_α_eV_Å": 0, "conduction_spin_splitting_meV": 0, "conduction_spin_splitting_coefficient_α_eV_Å": 0}, "ground_state": {"method": "r²SCAN+rVV10", "program": "dft", "energy_above_hull_meV_per_atom": 0, "magnetic_order": "none"}, "notes_on_the_results": {"notes": ["Without the coupling, neither edge is a threefold level that lies clear of the other bands, so no split-off energy is given.", "The remaining notes are on the crystal's structure and ground state.", "Learned potentials relaxed some other structures of this formula and put them higher, and DFT didn't calculate them, so one may still be lower."]}, "run_times": {"this_property": ["r²SCAN single point, 2 runs (20 atoms): 21 s (3×3×3 k-mesh) and 33 s (54 k-points) on 4 vCPUs (Intel Xeon).", "r²SCAN single point with band energies, 2 runs (20 atoms, 3×3×3 k-mesh): 16 s (bands at 34 k-points) and 19 s (bands at 18 k-points) on 16 vCPUs (Intel Xeon).", "r²SCAN+SOC single point with band energies (20 atoms, 3×3×3 k-mesh, with a search for the band edges over many further k-points): 59 s on 16 vCPUs (Intel Xeon).", "Together these used 29 vCPU-minutes."]}}